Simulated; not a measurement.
{"formula": "K3Si(NO3)F6", "space_group": "P6_3/mmc", "property": "lattice thermal conductivity", "of": {"temperature_K": 600}, "method": {"name": "the phonons' Boltzmann equation with three-phonon, four-phonon and isotope scattering, and wave-like tunnelling between branches, on forces from r²SCAN", "program": "The DFT code, phono3py 4.13 and FourPhonon 1.3, with our own scripts for the force constants", "known_error": "In our tests near 300 K, some in PBEsol, crystals that were too anharmonic for this method or had imaginary modes came out at 0.3 to 4 times the measured value."}, "notes": ["The crystal is taken as perfectly ordered, and any mixing of its elements on one kind of site, as in a solid solution, would usually lower the conductivity, and greatly if their masses differ widely.", "An element's sites are numbered in the order in which the structure lists them.", "Wavevectors q are in the reciprocal axes of the conventional cell.", "The remaining notes are on the crystal's structure and ground state.", "The gap in r²SCAN is typically 20 to 30% too narrow, by our tests."], "caution": "Some of these results are doubtful; see the notes after them.", "values": {"conductivity_W_per_m_K": null}, "structure": {"cell": {"a": 5.588, "c": 14.282}, "sites": [["K", "2b", 0, 0, 0.25], ["K", "4f", "1/3", "2/3", 0.5902], ["Si", "2a", 0, 0, 0], ["N", "2c", "1/3", "2/3", 0.25], ["O", "6h", 0.4629, 0.9258, 0.25], ["F", "12k", 0.1431, 0.2862, 0.0684]], "relaxed_in": "r²SCAN", "starting_structure": "a calculated one from the Materials Project"}, "ground_state": {"method": "r²SCAN", "program": "dft", "energy_above_hull_meV_per_atom": 0, "magnetic_order": "none"}, "notes_on_the_results": {"notes": ["The conductivity isn't settled, since the calculation gives its phonons a mean width of 34.3% of their frequencies, counting none as over 100%, which is too wide for the method, whose limit is 8%. That width may be the method's error, since the crystal has stiff bonds, with phonons up to 1426 cm⁻¹, and where such bonds swing, as in a molecular ion, this method can overstate four-phonon scattering. Without four-phonon scattering, whose calculated rates are unsure once they are so high, the mean width would be 7.2%. The fitted force constants give no imaginary phonon.", "The solution itself came to 0.83 W/(m K), as a mean over directions. That and the figures below may be far off, and count as no values. In our tests, crystals that were too anharmonic mostly came out at 0.4 to 0.9 times their measured conductivities, but CuI at 4 times. The force constants were fitted to the forces in 46 randomly displaced supercells, with Born charges found by perturbation theory with r²SCAN.", "By direction, the solution came to 1.00 W/(m K) in the plane of a and b, and 0.50 along c.", "The heat capacity is 2.71 MJ/(m³ K). In displacements as large as classical thermal motion's, the cubic forces are 21% of the harmonic ones. The strongest bonds set that figure, which says little of a loosely held atom. Over all the modes, most of which carry little heat, the phonons' widths are on average 34.3% of their frequencies, and would be 7.2% without four-phonon scattering. Four-phonon collisions make 44% of the scattering of those that carry the heat.", "Half of the heat is carried by phonons below 40 cm⁻¹, and nine tenths below 475, in a spectrum that reaches 1426 and whose widest gap runs from 1079 to 1383. Half is carried by free paths of over 1.5 nm, in modes that hold 0.75% of the heat capacity. Half is carried by phonons that are faster than 2.1 km/s, and half by those that live longer than 0.64 ps. These medians follow whichever modes still carry the heat, so more scattering can raise them.", "By frequency, in steps of 100 cm⁻¹ from zero, the shares of the heat are 78, 11, 0, 0, 3, 0, 0 and 5%, with 2% above 800. By branch, counted from the lowest at each wavevector, the first 6 carry 20, 20, 12, 2, 9 and 0%, and the other 78 together 37%.", "These are the 8 modes with the largest shares of the heat on this mesh of 243 wavevectors, each with its number of equivalent wavevectors, its frequency, speed and lifetime, and their joint share: branch 3 at q = (1/9, 0, 0), ×6, 33 cm⁻¹, 4.2 km/s, 1.5 ps, 8.3%; branch 2 at q = (1/9, 0, 1/3), ×12, 28 cm⁻¹, 2.5 km/s, 1.4 ps, 5.2%; branch 2 at q = (1/9, 0, 0), ×6, 18 cm⁻¹, 2.3 km/s, 3.1 ps, 5.2%; branch 1 at q = (1/9, 0, 0), ×6, 15 cm⁻¹, 2.0 km/s, 4.1 ps, 5.1%; branch 5 at q = (0, 0, 1/3), ×2, 31 cm⁻¹, 3.9 km/s, 2.2 ps, 4.1%; branch 1 at q = (1/9, 0, 1/3), ×12, 23 cm⁻¹, 2.1 km/s, 1.6 ps, 4.0%; branch 5 at q = (1/9, 0, 1/3), ×12, 40 cm⁻¹, 3.2 km/s, 0.61 ps, 3.6%; branch 2 at q = (1/9, 1/9, 1/3), ×12, 36 cm⁻¹, 2.4 km/s, 1.1 ps, 2.9%. The modes nearest Γ also stand for the longer waves that the mesh misses, so their shares, and those of the lowest frequencies, depend on the mesh. The four-phonon rates are sampled at random, so the lifetime and share of a mode that is scattered mostly that way can be far off.", "It would be 44% higher without four-phonon scattering, the same with one isotope of each element, and the same by relaxation times, which treat every collision as resisting the flow. Tunnelling between modes gives 82% of it, or 0.69 W/(m K), which is left out of the shares of the heat above. Our own correction for the longest sound waves, which phono3py's mesh samples poorly, gives 3% of the conductivity. In grains of 100 nm, whose walls scatter every phonon, it is 0.83 W/(m K), or 100% as much. That includes 0.69 W/(m K) of tunnelling, which was calculated again with the walls' scattering added to the modes' widths. Of the heat in those grains, tunnelling aside, half is carried below 40 cm⁻¹ and nine tenths below 476, and the lowest three branches carry 51%. With tunnelling, the conductivity within such a grain is 0.99 W/(m K) along a, 0.99 along b and 0.50 along c. Tunnelling isn't calculated again for the mean values without four-phonon scattering and with one isotope of each element, but is held at 0.69 W/(m K).", "By the fitted force constants, the lowest optical mode at Γ is 36 cm⁻¹, moving the atoms mostly perpendicular to c, with 54% of its kinetic energy on F, 32% on K (32% on K2) and 14% on Si; and the lowest mode of the waves that double the cell, at A, is 21 cm⁻¹, moving the atoms mostly perpendicular to c, with 39% of its kinetic energy on F, 35% on K (25% on K2) and 13% on O. Under 40 cm⁻¹ the fit can be off by tens of cm⁻¹, and can hide a weak instability. A mode can be low because its atoms are heavy, so these shares needn't show which atom is held most loosely.", "At 600 K its phonons are strongly damped. Heat then also shifts their frequencies, which is left out, and can change the value by a third or more. The widths and the four-phonon share may be too high, and the conductivity too low, since the crystal has stiff bonds, with phonons up to 1426 cm⁻¹, and where such bonds swing, as in a molecular ion, this method can overstate four-phonon scattering.", "A separate calculation of its harmonic spectrum, by frozen waves, found no imaginary mode at its own wavevectors."]}, "run_times": {"this_property": ["Drawing of randomly displaced supercells: 2 s on 4 vCPUs (AMD EPYC).", "r²SCAN single point, 50 runs: from 8 s (84 atoms, 4 k-points) to 45 s (140 atoms, 2×2×2 k-mesh) on 16 vCPUs (AMD EPYC), summing to 12 min.", "r²SCAN DFPT permittivity and Born charges with their ground state (28 atoms, 32 k-points, further k-points of its own for the field's response): 26 s on 16 vCPUs (AMD EPYC).", "phono3py and FourPhonon, phonon Boltzmann transport with three-phonon scattering and randomly sampled four-phonon processes, after a fit of force constants to given forces (28 atoms, 243 three-phonon q-points): 4.2 min on 16 vCPUs (AMD EPYC).", "Together these used 4.6 vCPU-hours."]}}